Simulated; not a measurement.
{"formula": "C19H15FeNO3", "space_group": "P-1", "property": "spin–orbit splittings at the band edges", "method": {"name": "r²SCAN with spin–orbit coupling", "program": "dft", "known_error": "In our tests on 11 semiconductors with no atom heavier than tellurium, r²SCAN's split-off energies were typically 5% under the measured ones (in Carrier and Wei, arXiv:cond-mat/0403409), while its gaps are usually too narrow, and its spin splittings have had only one test against measurement (Sakano et al., arXiv:1205.3005)."}, "notes": ["The bands, and so the gap, were made self-consistent with spin–orbit coupling, with no atom moved.", "The crystal has an inversion, which with time reversal keeps every level twofold, so no band's spins are split.", "Coordinates of k are in the reciprocal axes of the conventional cell."], "caution": "The crystal's structure or ground state is in some doubt; see the notes after the results.", "values": {"r²SCAN_gap_without_the_coupling_eV": 1.26, "r²SCAN_gap_with_the_coupling_eV": 1.25, "valence_top_at": "zone-boundary point k = (0, 0, 0.5)", "conduction_bottom_at": "near k = (0.33, 0.42, 0.5)", "valence_spin_splitting_meV": 0, "valence_spin_splitting_coefficient_α_eV_Å": 0, "conduction_spin_splitting_meV": 0, "conduction_spin_splitting_coefficient_α_eV_Å": 0}, "structure": {"cell": {"a": 5.777, "b": 10.577, "c": 12.338, "alpha": 77.98, "beta": 81.91, "gamma": 83.93}, "sites": [["N", "2i", 0.0619, 0.1259, 0.0469], ["H", "2i", 0.0342, 0.2922, 0.8151], ["H", "2i", 0.045, 0.7666, 0.5397], ["H", "2i", 0.0625, 0.4305, 0.6025], ["H", "2i", 0.0993, 0.551, 0.9091], ["H", "2i", 0.1448, 0.6856, 0.6987], ["H", "2i", 0.2142, 0.937, 0.7617], ["H", "2i", 0.3247, 0.0414, 0.5738], ["H", "2i", 0.3165, 0.828, 0.4182], ["H", "2i", 0.3582, 0.4334, 0.0083], ["H", "2i", 0.3751, 0.4702, 0.4366], ["H", "2i", 0.3288, 0.4498, 0.7483], ["H", "2i", 0.4143, 0.698, 0.0972], ["H", "2i", 0.3956, 0.1261, 0.7481], ["H", "2i", 0.4004, 0.7093, 0.8308], ["H", "2i", 0.4917, 0.02, 0.0798], ["Fe", "2i", 0.236, 0.4702, 0.2301], ["C", "2i", 0.0183, 0.3276, 0.2469], ["C", "2i", 0.0266, 0.9383, 0.3397], ["C", "2i", 0.0368, 0.9806, 0.7582], ["C", "2i", 0.0418, 0.3971, 0.1347], ["C", "2i", 0.0956, 0.5852, 0.3399], ["C", "2i", 0.1094, 0.6578, 0.2281], ["C", "2i", 0.1248, 0.1825, 0.4731], ["C", "2i", 0.1315, 0.0448, 0.1498], ["C", "2i", 0.1539, 0.0942, 0.5667], ["C", "2i", 0.2493, 0.2754, 0.2731], ["C", "2i", 0.2614, 0.8882, 0.3423], ["C", "2i", 0.284, 0.3891, 0.091], ["C", "2i", 0.3167, 0.208, 0.3818], ["C", "2i", 0.3276, 0.5343, 0.3613], ["C", "2i", 0.349, 0.6518, 0.1807], ["C", "2i", 0.3635, 0.9959, 0.1518], ["C", "2i", 0.4127, 0.3146, 0.1758], ["C", "2i", 0.4257, 0.916, 0.2494], ["C", "2i", 0.4843, 0.5755, 0.2629], ["O", "2i", 0.1475, 0.8409, 0.9575], ["O", "2i", 0.2155, 0.1562, 0.9688], ["O", "2i", 0.4755, 0.8256, 0.606]], "relaxed_in": "r²SCAN+rVV10", "starting_structure": "a measured one from the Crystallography Open Database"}, "ground_state": {"method": "r²SCAN+rVV10", "program": "dft", "energy_above_hull_meV_per_atom": 317, "magnetic_order": "none"}, "notes_on_the_results": {"notes": ["Without the coupling, neither edge is a threefold level that lies clear of the other bands, so no split-off energy is given.", "The remaining notes are on the crystal's structure and ground state.", "Its volume ends 6% smaller than in the measured structure from which it began. The calculation leaves out thermal and zero-point expansion.", "In our tests on crystals of molecules, so narrow a gap in r²SCAN+rVV10 was typically 40 to 50% narrower than HSE06's."]}, "run_times": {"this_property": ["r²SCAN single point, 2 runs (78 atoms): 11 s (16 k-points) and 16 s (63 k-points) on 16 vCPUs (AMD EPYC).", "r²SCAN single point with band energies, 2 runs (78 atoms, 16 k-points): 19 s (bands at 53 k-points) and 20 s (bands at 62 k-points) on 16 vCPUs (AMD EPYC).", "r²SCAN+SOC single point with band energies (78 atoms, 16 k-points, with a search for the band edges over many further k-points): 34 s on 16 vCPUs (AMD EPYC).", "Together these used 27 vCPU-minutes."]}}